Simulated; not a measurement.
{"formula": "Na3AmBr6", "space_group": "R3", "property": "refractive index and optical absorption", "method": {"name": "r²SCAN+rVV10 by independent particles, moved to HSE06's gap, without excitons, local fields, phonons or spin–orbit coupling", "program": "dft", "known_error": "We have no test on magnets, and in our tests on 54 other crystals with direct gaps over 1.2 eV, it missed the refractive index measured below the gap by 3% on average."}, "notes": ["Spin–orbit coupling, which is left out, splits a partly filled f shell, and may change the gap and this spectrum markedly.", "The onsets share the error of HSE06's gap. We have no test on such magnets, and in our tests on four magnetic dioxides of actinides HSE06 missed the measured gap by 0.3 eV on average.", "Coordinates of k are in the reciprocal axes of the conventional cell.", "The remaining notes are on the crystal's structure and ground state.", "Nearly all the compounds of Am from which the hull is built are copies of like elements' compounds, so a missing competing phase is likelier than usual.", "A partly filled 5f shell has several states in r²SCAN, and a calculation can end in one that is up to 0.1 eV per atom above the lowest, with another gap and another ranking of the magnetic orders. In our tests against measurement, r²SCAN bound trivalent americium too weakly, by about 0.8 eV for each Am atom, and tetravalent by 0.4. So it can make americium divalent where it really isn't.", "The ground state's moments on americium are the spins alone, without the orbital moments that spin–orbit coupling brings. In trivalent americium, the usual kind, the orbital moment cancels the spin, so americium may really have no moment.", "r²SCAN puts the filled 5f levels of americium too high and the empty ones too low, so the real gap may be much wider than r²SCAN's, as it was by 1.5 to 2 eV in our tests of three dioxides.", "The ground state's two gaps alone don't show whether spin–orbit coupling has inverted the bands.", "With spin–orbit coupling a gap in r²SCAN+rVV10 is usually too narrow, unless the bands are inverted, so it needn't be nearer the real one than the gap without.", "r²SCAN+rVV10 can choose the wrong magnetic order, or give one to a crystal that really has none."], "caution": "Some of these results are doubtful; see the notes after them.", "values": {"refractive_index_at_long_wavelengths": 1.72, "electronic_permittivity": 2.97, "refractive_index_at_589_nm": 1.76, "refractive_index_at_589_nm_by_polarisation": {"across c": 1.76, "along c": 1.77}, "birefringence_at_long_wavelengths": 0.011, "birefringence_at_589_nm": 0.017, "abbe_number": null, "onset_of_direct_absorption_at_1_per_μm_eV": 2.59, "onset_above_band_gap_eV": 0.05, "onset_of_direct_absorption_at_10_per_μm_eV": 3.73, "direct_absorption_at_589_nm_per_μm": 0, "efficiency_of_an_ideal_solar_cell_0.5_μm_thick_by_direct_absorption_percent": 4.8}, "structure": {"cell": {"a": 7.292, "c": 19.988}, "sites": [["Na", "3a", 0, 0, 0], ["Na", "3a", 0, 0, 0.1936], ["Na", "3a", 0, 0, 0.494], ["Am", "3a", 0, 0, 0.6869], ["Br", "9b", 0.0274, 0.3451, 0.7628], ["Br", "9b", 0.0256, 0.6641, 0.2625]], "relaxed_in": "r²SCAN+rVV10", "starting_structure": "a guess, made by putting other elements into another crystal's structure, with its cell estimated from like compounds, by learned potentials and a fit to DFT's volumes"}, "ground_state": {"method": "r²SCAN+rVV10", "program": "dft", "energy_above_hull_meV_per_atom": 26, "magnetic_order": "ferromagnetic", "kind_of_order_is_decided_in_this_method": false}, "notes_on_the_results": {"notes": ["Every transition is moved up by 1.96 eV, which makes the least direct gap 2.59 eV, as in HSE06. The band gap in HSE06 is 2.54 eV, and without phonons nothing is absorbed between the two.", "The transition across r²SCAN+rVV10's least direct gap, at a point near k = (0.13, 0.18, 0.23), is weak: its Kane energy 2|p|²/m is 0.01 eV, as a mean over polarisations (0.01 across c and 0.03 along c). That is summed over the 2 transitions within about 0.03 eV of the lowest. No transition at that point up to 3.0 eV higher has a mean Kane energy of 1 eV.", "The polarisations' onsets lie close together: their spread, from where one reaches 1 per μm to where all do, is 0.03 eV.", "Up to 10 eV, the mean ε₂, smoothed by 0.1 eV, has 5 peaks, of which the lowest in energy and the most prominent are 0.54 at 3.8 eV, 1.3 at 6.4 eV, 1.9 at 7.1 eV and 3.8 at 8.7 eV.", "The mean index rises by 0.0761 from 656 to 486 nm, for an Abbe number of 10.0, which doesn't count, since the crystal absorbs at or near those wavelengths.", "Sunlight (AM1.5G) offers 5.8 mA/cm² above the band gap of 2.54 eV, of which a film 500 nm thick on a mirror, with no reflection at its front, absorbs 2.3 by direct transitions. With only the radiative loss of a perfect absorber with that gap, a film's efficiency would be 4.8%. That is as uncertain as the absorption near the edge.", "The shift exceeds the gap that it corrects, so the strength of the absorption near the edge is uncertain. Where that absorption is strong, the index is uncertain too, even at long wavelengths. In a magnet one shift for all transitions is crude, and those within an ion's own shell, which colour many such crystals, are missing. Its magnetic order, with its orbitals, has less symmetry than the given structure, and so adds to any difference between polarisations. Domains, or warmth, would average that part out. With Am, spin–orbit coupling could lower the edge by anything from almost nothing to about 1.2 eV, and no value from this spectrum is corrected for that. If p, d or f levels of Am form a band edge, spin–orbit coupling mixes them, which can brighten a weak or forbidden transition, though not one that parity forbids. r²SCAN+rVV10 misplaces the f levels of Am, so the transitions from or to them are unreliable.", "The order of its spins splits polarisations that the given structure makes alike, so the spread of the onsets is unsure, and the birefringence may owe something to that order.", "The remaining notes are on the crystal's structure and ground state.", "The magnetic order is undecided, since the lowest states are too close to rank with confidence. The spins lie 7.2 Å or more apart and hardly couple, so they would be paramagnetic at all but the lowest temperatures.", "A distortion to a lower symmetry strains the crystal by up to 1.4% and shifts atoms by up to 0.05 Å, which is averaged out in the structure that is given."]}, "run_times": {"this_property": ["HSE06 single point with band energies, 2 runs (10 atoms, 3×3×3 k-mesh, bands at 9 k-points, spin-polarised): 4.8 to 5.1 min each on 16 vCPUs (Intel Xeon).", "PBEsol+U single point, 2 runs (10 atoms, 12 k-points, spin-polarised): 16 to 39 s each on 4 vCPUs (Intel Xeon).", "PBEsol+U search for the lowest filling of the orbitals (10 atoms, 12 k-points, spin-polarised, light settings): 37 s on 4 vCPUs (Intel Xeon).", "r²SCAN+rVV10 single point with independent-particle optics, 2 runs (10 atoms, 5×5×5 k-mesh, spin-polarised): 2.0 min (1 k-point for the optics, 29 empty bands) and 8.1 min (66 empty bands, k·p interpolation between the k-points) on 16 vCPUs (Intel Xeon).", "Together these used 5.4 vCPU-hours."]}}